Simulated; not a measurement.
{"formula": "Sr2CaRh4Sb3", "space_group": "P-4m2", "property": "optical response and colour of a metal", "method": {"name": "r²SCAN", "program": "dft", "known_error": "In our tests on 21 metals, its reflectance near 633 nm missed the measured one by 4 percentage points in the median, but by 19 to 28 in copper, TiN and AuAl₂, and in an earlier test by 38 in VN."}, "notes": ["The spectrum is that of independent particles, without local fields or spin–orbit coupling. The free electrons' damping isn't calculated, but taken as 0.1 eV. The transitions between bands are smeared by 0.1 eV, and their lifetimes, which would smooth peaks and dips, are left out.", "A reflectance is a flat surface's at normal incidence, and the colour is that of its mirror reflection in daylight. They and ε are means over polarisations. The film is free-standing and has that mean ε, and the sunlight is AM1.5G. The sphere is far smaller than the wavelength, and a value for a range is a mean over photon energy. The dip is the lowest clear local minimum from 390 to 750 nm, and its place is only rough.", "The lowest plasmon is taken as the first energy at which ε₁ rises through zero with an ε₂ under 2, or under 5 if that zero is sharp. The strongest peak of energy loss can lie far higher. Over 8 eV ε₁ often grazes zero, so the plasmon can be many eV wide, and another zero could have counted. Its energy hasn't been tested against measurement."], "structure": {"cell": {"a": 4.452, "c": 11.28}, "sites": [["Sr", "2g", 0, 0.5, 0.2584], ["Ca", "1a", 0, 0, 0], ["Rh", "1c", 0.5, 0.5, 0.5], ["Rh", "1d", 0, 0, 0.5], ["Rh", "2g", 0, 0.5, 0.8552], ["Sb", "1b", 0.5, 0.5, 0], ["Sb", "2g", 0, 0.5, 0.6268]], "relaxed_in": "r²SCAN", "starting_structure": "a calculated one from the Alexandria database"}, "values": {"unscreened_plasma_energy_of_free_electrons_eV": 2.69, "least_unscreened_plasma_energy_over_polarisations_eV": 2.58, "polarisation_of_plasmon_and_onset": "none, as they are those of the mean ε", "lowest_plasmon_eV": 13.44, "interband_onset_eV": null, "reflectance_percent": {"450 nm": 41, "550 nm": 48, "633 nm": 51, "650 nm": 51}, "permittivity_at_633_nm": {"ε1": 0.68, "ε2": 15}, "dip_in_reflectance": {"wavelength_nm": 740, "reflectance_percent": 47}, "interband_ε2": {"0.5 eV": 43, "0.75 eV": 34, "1 eV": 33, "1.25 eV": 20, "1.5 eV": 12, "2 eV": 14, "3 eV": 9.0, "5 eV": 6.1}, "colour_CIELAB": {"L*": 75, "a*": 2, "b*": 8, "C*": 8}, "sunlight_absorbed_by_an_opaque_piece_percent": 49, "daylight_through_a_10_nm_film_percent": 36, "width_of_hyperbolic_range_eV": 0.0, "absorption_of_a_small_sphere_in_water_um2_per_um3": {"400 to 700 nm": 21, "700 to 1350 nm": 7.1}, "mean_interband_ε2_from_800_to_2500_nm": 27}, "ground_state": {"method": "r²SCAN", "program": "dft", "energy_above_hull_meV_per_atom": 23, "magnetic_order": "none"}, "notes_on_the_results": {"notes": ["The free electrons' plasma energy is 2.69 eV (2.7 across c and 2.6 along c). The mean ε₁ first rises through zero at 0.85 eV, but with an ε₂ of 31 that is too damped to count as a plasmon. The lowest zero that is sharp, or has little loss, is the plasmon at 13.44 eV.", "The mean ε₂ of the transitions between bands is already over 1 at 0.3 eV, the lowest energy that is looked at, so no onset is given. A clear window, in which it stays under 1 just above the plasmon, is looked for only where the plasmon lies under 5 eV.", "At 633 nm, by axis, ε is 5.5 + 16i across c and −9.1 + 13i along c. Depending on the polarisation, it reflects 45% across c and 64% along c, a contrast of 19 points.", "The absorption of a small sphere of it in water has no strong, clear peak between 0.5 and 5 eV, but rises to 54 μm² per μm³ by 5 eV. The sphere's plasmon needs ε₁ near −3.5 and a small ε₂.", "From 1.15 eV to 3.07 eV, ε₁ is negative for one polarisation and positive for another, and that is the widest of several such stretches. But to count as hyperbolic it has to be larger in size than ε₂ in both, and no such range is 0.05 eV wide. Within that stretch it comes nearest at 1.56 eV, where ε is 6.9 + 11i across c and −11 + 15i along c."]}, "run_times": {"this_property": ["r²SCAN single point with independent-particle optics (10 atoms, 256 k-points, 128-point k-mesh for the optics, 173 bands, k·p interpolation between the k-points): 2.2 min on 4 vCPUs (AMD EPYC)."]}}